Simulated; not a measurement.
{"formula": "DyHg3", "space_group": "P6_3/mmc", "property": "optical response and colour of a metal", "method": {"name": "r²SCAN", "program": "our DFT code", "known_error": "In our tests on 21 metals, its reflectance near 633 nm missed the measured one by 4 percentage points in the median, but by 19 to 28 in copper, TiN and AuAl₂, and in an earlier test by 38 in VN."}, "notes": ["The spectrum is that of independent particles, without local fields or spin–orbit coupling. The free electrons' damping isn't calculated, but taken as 0.1 eV. The transitions between bands are smeared by 0.1 eV, and their lifetimes, which would smooth peaks and dips, are left out.", "A reflectance is a flat surface's at normal incidence, and the colour is that of its mirror reflection in daylight. They and ε are means over polarisations. The film is free-standing and has that mean ε, and the sunlight is AM1.5G. The sphere is far smaller than the wavelength, and a value for a range is a mean over photon energy.", "The lowest plasmon is taken as the first energy at which ε₁ rises through zero with an ε₂ under 2, or under 5 if that zero is sharp. The strongest peak of energy loss can lie far higher. Over 8 eV ε₁ often grazes zero, so the plasmon can be many eV wide, and another zero could have counted. Its energy hasn't been tested against measurement.", "The remaining notes are on the crystal's structure and ground state.", "The ground state's values with spin–orbit coupling are our DFT code's without it, plus the changes that VASP finds in r²SCAN, since our DFT code can't add it with our PAW files that hold 4f electrons in the core."], "structure": {"cell": {"a": 6.589, "c": 4.928}, "sites": [["Dy", "2c", "1/3", "2/3", 0.25], ["Hg", "6h", 0.8339, 0.6678, 0.25]], "relaxed_in": "r²SCAN", "starting_structure": "a calculated one from the Materials Project"}, "values": {"unscreened_plasma_energy_of_free_electrons_eV": 5.21, "least_unscreened_plasma_energy_over_polarisations_eV": 5.14, "polarisation_of_plasmon_and_onset": "none, as they are those of the mean ε", "lowest_plasmon_eV": 9.34, "interband_onset_eV": null, "reflectance_percent": {"450 nm": 59, "550 nm": 64, "633 nm": 72, "650 nm": 73}, "permittivity_at_633_nm": {"ε1": -14, "ε2": 14}, "interband_ε2": {"0.5 eV": 105, "0.75 eV": 63, "1 eV": 49, "1.25 eV": 34, "1.5 eV": 27, "2 eV": 13, "3 eV": 10, "5 eV": 5.3}, "plasmonic_quality_−ε1/ε2_at_633_nm": 1.0, "colour_CIELAB": {"L*": 85, "a*": 4, "b*": 5, "C*": 7}, "sunlight_absorbed_by_an_opaque_piece_percent": 29, "daylight_through_a_10_nm_film_percent": 30, "width_of_hyperbolic_range_eV": 0.0, "absorption_of_a_small_sphere_in_water_um2_per_um3": {"400 to 700 nm": 20, "700 to 1350 nm": 3.2}, "mean_interband_ε2_from_800_to_2500_nm": 50}, "ground_state": {"method": "r²SCAN", "program": "our DFT code", "energy_above_hull_meV_per_atom": 0, "magnetic_order_without_4f_moments": "none"}, "notes_on_the_results": {"notes": ["Our DFT code found the electrons' ground state again for the spectrum, with its own PAW datasets, at the structure that an earlier build had relaxed. The spectrum's ε₁ includes, at each photon energy, the part from the empty bands above those that are summed, and from the atoms' cores where their datasets allow that.", "The free electrons' plasma energy is 5.21 eV (5.3 across c and 5.1 along c). With the transitions between bands, the lowest plasmon lies at 9.34 eV, where the mean ε₁ rises through zero and ε₂, with the free electrons' part, is 1.9.", "The mean ε₂ of the transitions between bands is already over 1 at 0.3 eV, the lowest energy that is looked at, so no onset is given. A clear window, in which it stays under 1 just above the plasmon, is looked for only where the plasmon lies under 5 eV.", "At 633 nm, depending on the polarisation, it reflects 75% across c and 66% along c, a contrast of 10 points by the unrounded values.", "The absorption of a small sphere of it in water has no strong, clear peak between 0.5 and 5 eV, but rises to 99 μm² per μm³ by 5 eV. The sphere's plasmon needs ε₁ near −3.5 and a small ε₂.", "The 4f electrons of Dy are held in the core, so their absorption is missing.", "ε₁ only grazes zero at the plasmon of 9.34 eV, so a small change in ε₁ would remove that crossing. At energies just above the plasmon it stays under 0.03, and it turns negative again at 9.46 eV. Its widest positive stretch after that is from 11.80 eV to the spectrum's end, at 23.13 eV.", "The remaining notes are on the crystal's structure and ground state.", "Dy is calculated as trivalent, with its 4f electrons held in the core, so their moment and levels are left out. For the structure and ground state, its PAW file is pslibrary's, regenerated with an added f projector that was set by agreement with VASP."]}, "run_times": {"this_property": ["Our DFT code, r²SCAN single point with independent-particle optics (8 atoms, 441 k-points, 66 empty bands, k·p interpolation between the k-points): 49 s on 16 vCPUs (Intel Xeon)."]}}